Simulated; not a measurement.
{"formula": "Ag2TiTeO6", "space_group": "R3", "property": "Pockels effect", "method": {"name": "r²SCAN perturbation theory for χ⁽²⁾, the Raman tensors, the Born charges and the vibrations at Γ, in a clamped cell at 0 K and at low optical frequency", "program": "The DFT code, with our own scripts for combining those by Veithen, Gonze and Ghosez's formula", "known_error": "In our tests on three crystals whose gaps in r²SCAN are under 1.5 eV, CdSe's r was 0.9 times the measured one, GaAs's 1.4 times, and CuCl's had the wrong sign."}, "notes": ["r is in Voigt's notation, with x along a and z along c. Symmetry gives the entries that aren't listed, and all change sign in the inverted crystal.", "Each largest value is over all polarisations of the light and directions of the field. The field's sense, which isn't given, is the one that makes r positive, and its parts' signs follow that.", "A field E changes the refractive index n by −n³rE/2.", "The values leave out spin–orbit coupling.", "The remaining notes are on the crystal's structure and ground state.", "r²SCAN puts Cu's and Ag's filled d levels too high, so such a compound's gap is typically 0.8 to 1.5 eV too narrow, and can close."], "structure": {"cell": {"a": 5.242, "c": 16.59}, "sites": [["Ag", "3a", 0, 0, 0], ["Ag", "3a", 0, 0, 0.2819], ["Ti", "3a", 0, 0, 0.4804], ["Te", "3a", 0, 0, 0.7997], ["O", "9b", 0.0032, 0.3928, 0.0721], ["O", "9b", 0.0588, 0.7121, 0.5368]], "relaxed_in": "r²SCAN", "starting_structure": "a calculated one, made by putting other elements into a structure from the Materials Project or the Crystallography Open Database and relaxing it with the learned potential PET-OMat"}, "values": {"largest_r_pm_per_V": 4.44, "largest_n3r_pm_per_V": 53.3, "largest_n3r_over_the_permittivity_along_the_field_pm_per_V": 3.38, "of_the_largest_r": {"light_polarised": "at θ = 69° from z and φ = 19° from x", "field": "at θ = 86° from z and φ = 34° from x", "electrons_part_pm_per_V": 0.82, "ions_part_pm_per_V": 3.62, "clamped_permittivity_along_the_field": 15.8, "vibrations_that_give_most": [{"frequency_cm-1": 309, "part_pm_per_V": 1.01, "kinetic_energy": "83% on O"}, {"frequency_cm-1": 483, "part_pm_per_V": 0.95, "kinetic_energy": "89% on O and 11% on Ti"}, {"frequency_cm-1": 413, "part_pm_per_V": 0.82, "kinetic_energy": "84% on O and 11% on Te"}]}, "r_pm_per_V": {"r22": -3.62, "r33": 2.54, "r51": 1.58, "r11": 1.23, "r41": -0.42, "r13": -0.06}, "electrons_parts_pm_per_V": {"r22": -0.3, "r33": 1.2, "r51": 0.66, "r11": 0.38, "r41": 0.0, "r13": 0.59}, "ions_parts_pm_per_V": {"r22": -3.32, "r33": 1.34, "r51": 0.92, "r11": 0.85, "r41": -0.42, "r13": -0.65}, "refractive_indices_for_light_polarised": {"across c": 2.305, "along c": 2.175}}, "ground_state": {"method": "r²SCAN", "program": "dft", "energy_above_hull_meV_per_atom": 0, "magnetic_order": "none"}, "notes_on_the_results": {"notes": ["The electrons' response keeps r²SCAN's own gap, which is about 1.3 eV on its k-mesh, though a mesh can miss the band edges. The cell is clamped, as above its acoustic resonances, so the part that a piezoelectric strain adds is left out.", "The product n³r is largest for about the same light and field as r.", "The ratio of n³r to the clamped permittivity along the field is largest for about the same light and field as r."]}, "run_times": {"this_property": ["r²SCAN DFPT Raman tensors and χ⁽²⁾ with their ground state (10 atoms, 5×5×5 k-mesh, 7×7×7 k-mesh for the density and further k-points of its own for the field's response): 2.9 min on 16 vCPUs (AMD EPYC).", "r²SCAN DFPT Γ-point phonons, permittivity and Born charges with their ground state (10 atoms, 196 k-points, further k-points of its own for the field's response): 61 s on 16 vCPUs (AMD EPYC).", "Together these used 62 vCPU-minutes."]}}